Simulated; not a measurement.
{"material": "amorphous SiO₂/largely crystalline HfO₂ with an oxide layer of 50% Sr and 50% Ti", "family": "dipole layers between amorphous silica and largely crystalline hafnia", "design": {"dopant": "Sr", "codopant": "Ti", "share": 50}, "added_cations_1e14_per_cm2": {"Sr": 3.63, "Ti": 3.63}, "method": "Learned potentials made this structure. NEP89 quenched the two films, and PET-MAD relaxed them, and then, with every mass set to 25 u, melted the middle of the stack at 5000 K, held it at 3200 K for 4.5 ps, cooled it to 1400 K in 9 ps and then to 100 K, and relaxed it. r²SCAN at 500 eV (PAW, Γ point, dipole correction) then relaxed it for up to 12 steps, towards 0.12 eV/Å. Atoms tagged 0 stayed where the potentials put them, and those tagged 2 moved as one body. The undoped stacks' and crystalline oxides' values were calculated beforehand in the DFT code, with the same PAW files. A threshold shift is the vacuum step of a blank, which is the same stack with a layer of HfO₂, less this stack's.", "check_against_measurements": "This method missed its check: for six elements, differences between mean shifts were 0.32 V off, where 0.25 was allowed and predicting no change gives 0.44. That supports a large change's direction, and not its size. The other quantities are unchecked. Measured with Sr alone, in other stacks: the most negative of five caps of unknown dose (Kirsch et al., Applied Physics Letters, 2008), whose shifts were 0.25 to 0.6 V in size (Sivasubramani et al., VLSI Symposium 2007). Measured with Ti alone, in other stacks: about +0.25 V for 1 nm of its oxide (Maeng et al., Applied Physics Letters 96, 082905, 2010).", "limits": "There is no silicon channel, gate metal or fixed charge, and the layer was put at the interface by hand. The potentials have no explicit long-range electrostatics. PET-MAD's energies favour large dipoles more than r²SCAN's do, so it probably exaggerates differences between layers. The slab's free faces can set its gap. The melt's height is fixed by an assumed volume for each oxide, which the added thickness mostly repeats.", "note": "This is one small glass. Its step scatters from glass to glass by 0.6 to 1.2 V, depending on the layer, so only the mean of many is a prediction. A state's shares are as the DFT code divides it among the atoms, and another division would give other shares.", "zero_of_the_shifts": "The blank only adds HfO₂ to HfO₂, which should shift nothing, yet its vacuum step lies 0.26 ± 0.05 V from that of the stack with no layer, for an unknown cause. So the zero of these shifts is unsure by about that much, and those from the blank were mostly more negative than the measured ones.", "threshold_shift_of_all_cells_V": {"mean": -0.597, "standard_error": 0.075, "cells": 128, "mean_from_the_stack_with_no_layer": -0.332}, "r2SCAN": {"vacuum_step_hafnia_less_silica_eV": -1.277, "slab_gap_eV": 3.295, "highest_filled_state_shares": {"Si": 0.04, "O": 0.94, "Hf": 0.0, "Sr": 0.01, "Ti": 0.01}, "lowest_empty_state_shares": {"Si": 0.01, "O": 0.21, "Hf": 0.04, "Sr": 0.0, "Ti": 0.74}, "threshold_shift_V": -0.865, "largest_force_left_eV_per_angstrom": 0.099, "dopants": {"Sr": {"effective_coordination_number": 4.65, "oxygen_bond_angstrom": 2.537, "share_of_its_oxygens_on_Si": 0.84, "share_of_its_oxygens_on_Hf": 0.16}, "Ti": {"effective_coordination_number": 3.84, "oxygen_bond_angstrom": 1.837, "share_of_its_oxygens_on_Si": 0.36, "share_of_its_oxygens_on_Hf": 0.57}}, "Si_O_Si_bridges": 43, "oxygens_on_one_Si": 12, "O_O_bonds": 0}, "structure_from_the_learned_potentials": {"cell_angstrom": [10.5, 10.5, 29.0], "elements": "Si Si O O O Si O Si Si O O Si O O Si O O O O O O Si O O Si Si Si Si O O O Si O O O O Si O Si O O O O O Si O O O Si O O Si O Si O O Si O O O Si O Si O O O O O Si O Si O Hf O Hf O O O O O O O O O Hf Hf Hf Hf O O O O O O O Hf Hf Hf O O O O O Hf Hf O O O O Hf O Hf O O O Hf O Hf Hf O Hf O O Hf O O O O Hf Hf Hf O Hf O O O O O Hf O Hf O O O Sr Sr O O O O O Sr O Sr O O Ti Ti Ti Ti O O O O", "tags": "11010011101110000100101101000010011000100000001101111100010111110011101111111111112121212122211211222122222122221212212212121221212111212111122211111111111111111111", "positions_angstrom": [[8.233, 6.653, 15.367], [5.693, 7.506, 9.486], [6.332, 1.3, 5.181], [3.333, 4.576, 10.458], [5.314, 8.679, 8.389], [4.929, 1.329, 6.035], [6.483, 0.31, 10.308], [8.831, 4.217, 10.427], [2.638, 8.276, 15.396], [9.841, 3.925, 6.908], [9.711, 2.948, 11.028], [5.0, 0.582, 11.035], [1.116, 5.165, 12.203], [1.359, 10.039, 5.428], [8.41, 9.022, 7.375], [3.289, 8.158, 5.608], [5.456, 6.79, 6.404], [9.801, 5.532, 10.259], [3.045, 9.826, 7.621], [9.927, 9.384, 6.946], [4.391, 6.746, 9.999], [8.284, 3.799, 7.37], [1.862, 2.569, 11.336], [6.516, 10.12, 16.722], [10.483, 0.13, 6.073], [1.522, 6.663, 13.192], [7.74, 1.018, 5.955], [6.879, 6.454, 7.099], [4.402, 2.863, 6.115], [0.426, 1.409, 6.943], [0.518, 0.575, 10.34], [3.821, 6.833, 6.387], [3.861, 0.31, 5.345], [5.686, 5.7, 12.758], [6.661, 7.006, 15.637], [8.003, 7.577, 6.77], [0.567, 2.962, 7.334], [3.082, 6.84, 7.865], [0.538, 2.154, 10.384], [7.867, 2.301, 6.942], [8.279, 9.181, 8.967], [9.19, 0.723, 5.202], [6.716, 6.516, 8.718], [3.444, 5.372, 5.761], [4.472, 10.071, 8.394], [1.948, 3.514, 6.76], [7.205, 4.051, 14.172], [3.949, 10.37, 9.897], [2.856, 9.693, 5.99], [8.314, 2.12, 15.602], [7.78, 4.637, 11.6], [3.314, 5.728, 9.214], [6.465, 8.236, 10.707], [7.234, 5.187, 13.026], [8.104, 3.951, 8.962], [0.556, 2.949, 8.952], [3.469, 4.04, 6.71], [4.232, 8.155, 15.192], [7.447, 10.14, 6.737], [8.139, 6.438, 13.675], [4.205, 5.246, 13.322], [3.653, 3.764, 12.84], [0.698, 6.009, 10.905], [8.865, 5.213, 15.975], [3.98, 4.497, 8.215], [5.157, 0.792, 7.568], [1.74, 6.282, 9.709], [8.542, 9.513, 11.6], [3.376, 3.24, 11.284], [7.414, 4.981, 6.674], [7.53, 9.516, 10.415], [0.746, 7.452, 11.83], [7.68, 6.555, 19.777], [0.626, 7.58, 18.098], [6.006, 9.208, 18.445], [0.906, 1.135, 14.834], [9.425, 7.895, 20.075], [4.013, 5.116, 17.93], [0.501, 10.103, 18.521], [2.39, 0.077, 20.038], [5.845, 2.643, 20.178], [9.46, 2.201, 20.083], [2.399, 9.56, 23.81], [5.879, 7.898, 20.196], [2.397, 2.876, 22.285], [2.339, 3.854, 18.258], [5.896, 8.125, 22.29], [9.389, 8.742, 17.931], [4.147, 6.722, 21.804], [4.071, 2.528, 18.183], [9.399, 9.556, 23.815], [7.647, 9.244, 21.998], [2.396, 1.5, 23.757], [9.2, 5.332, 19.768], [7.322, 2.694, 17.997], [4.149, 0.211, 23.382], [2.324, 9.118, 18.576], [7.619, 1.456, 19.599], [2.398, 6.751, 23.76], [0.648, 9.244, 21.995], [0.65, 6.723, 21.804], [6.225, 4.668, 16.705], [0.647, 3.994, 21.992], [5.897, 2.877, 22.285], [7.648, 0.21, 23.383], [2.395, 4.309, 23.811], [7.646, 6.724, 21.804], [0.61, 4.981, 18.057], [4.146, 1.473, 21.801], [7.648, 5.46, 23.383], [0.65, 1.472, 21.799], [9.398, 2.876, 22.284], [7.583, 7.732, 18.15], [5.899, 4.305, 23.814], [5.935, 0.188, 19.828], [4.147, 5.46, 23.386], [7.649, 1.472, 21.8], [4.854, 6.381, 16.317], [0.648, 5.46, 23.382], [9.398, 6.747, 23.758], [0.747, 1.308, 19.674], [4.148, 3.994, 21.997], [2.543, 7.849, 20.09], [9.398, 8.126, 22.289], [4.076, 10.105, 18.292], [4.151, 9.246, 21.993], [9.398, 1.496, 23.753], [2.082, 9.52, 16.369], [2.399, 8.127, 22.288], [4.136, 1.14, 19.688], [0.648, 0.211, 23.381], [2.38, 5.316, 19.808], [4.145, 6.46, 19.667], [9.647, 10.272, 16.407], [5.897, 9.554, 23.819], [2.441, 6.905, 16.313], [9.398, 4.307, 23.812], [2.274, 2.654, 20.065], [5.662, 3.766, 18.433], [8.221, 10.242, 18.788], [0.46, 6.277, 19.679], [5.899, 1.494, 23.752], [7.648, 3.994, 21.995], [5.895, 6.746, 23.76], [10.012, 9.523, 13.349], [1.568, 9.093, 9.697], [1.888, 4.243, 16.164], [1.703, 8.197, 14.053], [1.21, 1.982, 17.731], [4.837, 10.404, 12.43], [0.726, 5.913, 14.453], [5.999, 8.648, 13.43], [4.526, 2.156, 10.926], [1.233, 3.382, 13.857], [7.83, 10.079, 14.261], [4.533, 7.632, 18.022], [0.954, 5.747, 16.324], [0.843, 0.576, 16.447], [7.905, 0.324, 15.799], [7.682, 3.774, 15.931], [4.266, 5.154, 14.909], [5.97, 5.361, 19.651], [3.149, 6.428, 12.964], [9.262, 7.75, 15.949]]}, "structure_after_r2SCAN": {"cell_angstrom": [10.5, 10.5, 29.0], "elements": "Si Si O O O Si O Si Si O O Si O O Si O O O O O O Si O O Si Si Si Si O O O Si O O O O Si O Si O O O O O Si O O O Si O O Si O Si O O Si O O O Si O Si O O O O O Si O Si O Hf O Hf O O O O O O O O O Hf Hf Hf Hf O O O O O O O Hf Hf Hf O O O O O Hf Hf O O O O Hf O Hf O O O Hf O Hf Hf O Hf O O Hf O O O O Hf Hf Hf O Hf O O O O O Hf O Hf O O O Sr Sr O O O O O Sr O Sr O O Ti Ti Ti Ti O O O O", "tags": "11010011101110000100101101000010011000100000001101111100010111110011101111111111112121212122211211222122222122221212212212121221212111212111122211111111111111111111", "positions_angstrom": [[8.115, 6.51, 15.297], [5.688, 7.502, 9.485], [6.332, 1.3, 5.181], [3.283, 4.56, 10.43], [5.314, 8.679, 8.389], [4.929, 1.329, 6.035], [6.456, 0.3, 10.283], [8.811, 4.204, 10.413], [2.531, 8.161, 15.366], [9.841, 3.925, 6.908], [9.691, 2.942, 11.018], [4.982, 0.575, 11.016], [1.057, 5.113, 12.154], [1.359, 10.039, 5.428], [8.41, 9.022, 7.375], [3.289, 8.158, 5.608], [5.456, 6.79, 6.404], [9.764, 5.523, 10.221], [3.045, 9.826, 7.621], [9.927, 9.384, 6.946], [4.389, 6.732, 9.996], [8.284, 3.799, 7.37], [1.841, 2.526, 11.299], [6.332, 9.962, 16.637], [10.483, 0.13, 6.073], [1.431, 6.594, 13.143], [7.74, 1.018, 5.955], [6.879, 6.454, 7.099], [4.402, 2.863, 6.115], [0.426, 1.409, 6.943], [0.472, 0.559, 10.309], [3.821, 6.833, 6.387], [3.861, 0.31, 5.345], [5.595, 5.681, 12.686], [6.544, 6.858, 15.559], [8.003, 7.577, 6.77], [0.567, 2.962, 7.334], [3.082, 6.84, 7.865], [0.505, 2.134, 10.363], [7.867, 2.301, 6.942], [8.279, 9.181, 8.967], [9.19, 0.723, 5.202], [6.716, 6.516, 8.718], [3.444, 5.372, 5.761], [4.472, 10.071, 8.394], [1.948, 3.514, 6.76], [7.035, 3.949, 14.046], [3.932, 10.355, 9.891], [2.856, 9.693, 5.99], [8.146, 1.966, 15.464], [7.714, 4.604, 11.54], [3.302, 5.728, 9.202], [6.461, 8.236, 10.708], [7.127, 5.126, 12.947], [8.104, 3.951, 8.962], [0.556, 2.949, 8.952], [3.469, 4.04, 6.71], [4.12, 8.043, 15.161], [7.447, 10.14, 6.737], [8.053, 6.337, 13.613], [4.116, 5.212, 13.244], [3.609, 3.716, 12.778], [0.662, 5.984, 10.862], [8.713, 5.046, 15.865], [3.98, 4.497, 8.215], [5.157, 0.792, 7.568], [1.721, 6.284, 9.689], [8.548, 9.564, 11.566], [3.346, 3.207, 11.223], [7.414, 4.981, 6.674], [7.517, 9.522, 10.405], [0.672, 7.406, 11.796], [7.537, 6.369, 19.686], [0.498, 7.424, 18.025], [5.865, 9.039, 18.36], [0.755, 1.025, 14.766], [9.281, 7.714, 19.986], [3.883, 4.941, 17.842], [0.336, 9.946, 18.454], [2.235, -0.092, 19.96], [5.689, 2.463, 20.081], [9.307, 2.021, 20.005], [2.253, 9.354, 23.719], [5.736, 7.705, 20.114], [2.251, 2.67, 22.194], [2.205, 3.688, 18.168], [5.75, 7.919, 22.2], [9.251, 8.57, 17.856], [4.001, 6.516, 21.714], [3.92, 2.349, 18.085], [9.252, 9.35, 23.724], [7.501, 9.038, 21.907], [2.25, 1.294, 23.666], [9.068, 5.159, 19.681], [7.163, 2.473, 17.895], [4.003, 0.005, 23.291], [2.167, 8.959, 18.518], [7.468, 1.274, 19.511], [2.252, 6.544, 23.669], [0.501, 9.038, 21.904], [0.504, 6.517, 21.713], [6.088, 4.497, 16.609], [0.501, 3.788, 21.901], [5.751, 2.671, 22.194], [7.502, 0.004, 23.292], [2.249, 4.103, 23.72], [7.5, 6.518, 21.713], [0.482, 4.826, 17.966], [4.0, 1.267, 21.71], [7.502, 5.254, 23.293], [0.504, 1.266, 21.708], [9.252, 2.67, 22.194], [7.442, 7.561, 18.071], [5.753, 4.099, 23.723], [5.792, 0.011, 19.744], [4.001, 5.254, 23.295], [7.503, 1.266, 21.709], [4.754, 6.237, 16.259], [0.502, 5.254, 23.292], [9.252, 6.541, 23.667], [0.593, 1.143, 19.591], [4.002, 3.788, 21.906], [2.402, 7.662, 20.005], [9.252, 7.92, 22.198], [3.927, 9.925, 18.227], [4.005, 9.04, 21.902], [9.252, 1.29, 23.662], [1.95, 9.399, 16.318], [2.253, 7.92, 22.197], [3.988, 0.964, 19.596], [0.502, 0.005, 23.29], [2.246, 5.127, 19.721], [4.015, 6.274, 19.582], [9.507, 10.122, 16.324], [5.751, 9.348, 23.728], [2.324, 6.786, 16.275], [9.252, 4.101, 23.721], [2.128, 2.473, 19.974], [5.524, 3.568, 18.319], [8.072, 10.079, 18.677], [0.324, 6.101, 19.592], [5.753, 1.288, 23.661], [7.502, 3.788, 21.904], [5.749, 6.539, 23.669], [9.944, 9.49, 13.35], [1.544, 9.08, 9.686], [1.783, 4.106, 16.082], [1.6, 8.107, 14.024], [1.042, 1.832, 17.646], [4.806, 10.415, 12.419], [0.631, 5.834, 14.401], [5.846, 8.56, 13.405], [4.513, 2.147, 10.867], [1.231, 3.272, 13.793], [7.718, 9.873, 14.244], [4.416, 7.458, 17.953], [0.852, 5.616, 16.255], [0.689, 0.44, 16.377], [7.745, 0.172, 15.754], [7.523, 3.618, 15.783], [4.129, 5.079, 14.827], [5.846, 5.172, 19.534], [3.065, 6.397, 12.892], [9.143, 7.583, 15.913]]}, "run_times": ["melt and quench of 2 cells with the learned potential PET-MAD, 64 runs (164 atoms): 2,207 to 5,026 s each on 4 vCPUs (AMD EPYC, Intel Xeon).", "r²SCAN relaxation, 128 runs (164 atoms): 118 to 1,129 s each on 16 vCPUs (AMD EPYC, Intel Xeon).", "HSE06 single point, 4 runs (164 atoms): 443 to 894 s each on 16 vCPUs (AMD EPYC, Intel Xeon)."]}